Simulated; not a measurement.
{"material": "amorphous In₆₆Sn₂₃Al₁₁ oxide", "nominal_atomic_percent": {"Al": 4.21, "In": 25.24, "O": 61.76, "Sn": 8.8}, "how_its_cells_were_made": "The learned potential PET-MAD-S 1.6 cooled 6 melts of about 102 atoms (starting temperature 3400 to 4200 K) at 74 to 93 K/ps, with its pressure corrected to DFT's, to 45% of their starting temperature, and then to 300 K in a few ps. VASP, in r²SCAN+rVV10 without spin, then relaxed each glass's atoms and volume at 0 K. Springs kept the hot anions from pairing. So fast a quench leaves more disorder than a real glass has, and the composition may really crystallise or unmix.", "cell": "Number 3 of 6. One cell's values scatter about the glass's.", "atoms_in_the_cell": {"Al": 5, "In": 25, "O": 63, "Sn": 9}, "structure": {"method": "A learned potential's quench, last relaxed in r²SCAN+rVV10 by our DFT code.", "cubic_cell_side_angstrom": 11.06, "positions_angstrom": {"Al": [[10.34, 2.58, 3.1], [4.78, 2.99, 5.26], [7.45, 3.25, 4.23], [2.41, 2.12, 3.79], [3.36, 7.32, 6.11]], "In": [[4.88, 1.2, 9.27], [6.28, 6.06, 4.27], [8.2, 6.48, 9.32], [10.53, 2.56, 6.0], [6.5, 8.59, 6.76], [5.0, 5.32, 7.43], [9.74, 8.27, 0.86], [9.25, 5.98, 5.93], [2.07, 4.29, 9.12], [0.54, 7.32, 8.43], [3.31, 7.09, 10.33], [1.18, 9.79, 10.41], [0.64, 10.78, 2.67], [0.71, 5.11, 0.92], [4.03, 10.42, 1.44], [3.92, 4.58, 2.63], [3.8, 9.59, 7.95], [1.66, 4.99, 5.61], [4.01, 10.59, 4.72], [7.27, 0.61, 6.19], [7.02, 9.55, 10.02], [5.75, 4.71, 10.31], [6.31, 7.44, 1.36], [10.36, 10.78, 7.65], [2.51, 1.89, 7.06]], "O": [[2.84, 9.11, 5.85], [1.22, 3.41, 10.92], [6.77, 5.12, 8.44], [3.01, 8.54, 0.85], [4.29, 9.22, 3.21], [3.92, 5.29, 9.22], [6.47, 2.57, 10.28], [2.53, 0.34, 3.29], [2.79, 2.78, 2.17], [5.53, 4.01, 3.94], [4.79, 6.63, 2.75], [2.96, 3.82, 4.46], [7.52, 7.61, 5.26], [5.42, 10.31, 6.29], [7.77, 4.8, 5.1], [0.69, 2.3, 4.12], [8.44, 0.01, 9.69], [0.3, 8.95, 7.06], [9.77, 6.25, 7.95], [2.39, 5.88, 1.86], [3.61, 1.56, 5.16], [10.09, 6.29, 1.04], [5.66, 0.81, 2.68], [4.6, 7.75, 7.41], [4.63, 6.15, 5.56], [7.79, 5.1, 10.9], [6.43, 2.19, 5.23], [3.23, 0.42, 8.18], [4.55, 1.13, 0.38], [10.65, 1.39, 1.85], [7.46, 10.53, 4.37], [7.57, 3.33, 2.36], [4.33, 3.42, 6.9], [10.65, 10.1, 0.94], [10.22, 7.55, 4.88], [10.33, 4.09, 2.24], [6.49, 1.34, 7.98], [5.05, 3.85, 1.03], [3.33, 2.62, 9.58], [9.38, 2.57, 10.34], [2.25, 6.95, 4.62], [2.38, 8.59, 9.16], [7.39, 8.2, 8.48], [0.65, 0.97, 6.62], [1.38, 3.61, 7.29], [1.4, 6.05, 10.07], [2.1, 6.45, 7.1], [8.58, 9.03, 2.59], [0.07, 0.3, 9.56], [10.72, 8.37, 10.0], [6.06, 9.54, 1.1], [7.92, 7.92, 11.02], [1.29, 8.76, 3.09], [7.91, 0.82, 1.13], [9.08, 2.41, 4.34], [7.54, 6.29, 2.57], [8.61, 9.99, 6.58], [5.15, 10.14, 9.5], [9.05, 1.68, 7.29], [10.71, 4.6, 5.46], [2.12, 0.15, 0.6], [10.67, 10.21, 4.49], [5.29, 6.76, 10.82]], "Sn": [[2.96, 7.67, 2.73], [7.2, 10.55, 2.43], [9.83, 0.78, 0.07], [8.92, 9.13, 4.66], [0.88, 8.66, 5.13], [8.63, 4.95, 1.6], [8.03, 1.97, 9.04], [2.65, 2.07, 0.33], [6.21, 2.19, 1.25]]}}, "density": {"method": "The volume that VASP's r²SCAN+rVV10 gave after the learned potential's quench.", "known_error": "It was 4% from the measured density (root mean square) in 45 oxide glasses and dense films.", "g_per_cm3": 6.24}, "thermal_conductivity": {"method": "Calculated by the harmonic theory of Allen and Feldman, in r²SCAN+rVV10 without spin, by our plane-wave PAW DFT code. That relaxed the cell's atoms again at its volume, to 0.003 eV/Å, and found its force constants by perturbation theory, at 500 eV and Γ. They were interpolated to 4×4×4 wavevectors, with the long-ranged forces of the Born charges. A mode's diffusivity sums its couplings to the others by the heat flux, and we gave that sum's delta function a Gaussian's standard deviation of 1.1 meV, which is four spacings of the lower half of the modes. The modes have Bose–Einstein statistics, and the structure is frozen at every temperature. Anharmonicity, the long free paths of sound waves, any electrons' heat and a film's interfaces are left out.", "known_error": "It usually reads low, and it failed its check on films. For about 55 bulk oxide glasses at room temperature, it gave a median 0.8 of the measured value, and 0.65 to 1.1 for eight in ten. About a quarter of those were measured as diffusivities, which we multiplied by our own heat capacities. For 19 oxide and nitride films the median was 0.8 too, but that range was 0.5 to 1.6, and it predicted the changes between one laboratory's films no better than assuming none. In–Zn and In–Ga–Zn oxides read 0.45 to 0.75, and no oxide of Hf or Zr could be checked. Other temperatures are nearly unchecked, and the cold values can be much lower still, as Si₃N₄'s was at 100 K.", "at_300_k_w_per_m_k": 0.735, "along_x_y_and_z_at_300_k_w_per_m_k": [0.723, 0.74, 0.742], "by_temperature_w_per_m_k": {"100 K": 0.406, "150 K": 0.534, "200 K": 0.626, "250 K": 0.69, "300 K": 0.735, "400 K": 0.79, "500 K": 0.82, "600 K": 0.838}}, "dielectric_response": {"method": "Perturbation theory in r²SCAN+rVV10 by our DFT code, on a shifted 2×2×2 mesh, with the ions' part from the harmonic modes at Γ. One soft mode can dominate that part in a cell.", "known_error": "These weren't themselves checked against measurements. In 356 oxide cells both constants were a median 2% above those of a method in VASP, whose static constant erred by about 25% against measured oxides. That one was 1.6 to 1.8 times too high for five of nine films with much La or Zr, and only 0.4 to 0.6 of the four highest measured constants, those of Nb₂O₅, SrTa₂O₆, LaLuO₃ and a bismuth borate.", "electronic_dielectric_constant": 4.11, "static_dielectric_constant": 14.7, "mean_born_charges_e": {"Al": 2.87, "In": 3.24, "O": -2.07, "Sn": 3.87}}, "run_times": ["r²SCAN+rVV10 relaxation, perturbation theory with a field and Allen–Feldman sums in our DFT code (102 atoms): 750 s on 16 vCPUs (AMD EPYC)."]}